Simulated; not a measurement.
{"formula": "BaYSe2", "space_group": "R-3m", "property": "electric field gradients and quadrupole couplings", "method": {"name": "r²SCAN+rVV10", "program": "dft", "known_error": "In our tests on 74 crystals, 83 quadrupole couplings of various elements lay typically 10% from the measured ones, and within 25% four times in five, though small ones can be far off."}, "notes": ["The gradients are for atoms at rest. Vzz is the tensor's principal value of largest size. A coupling is the size of eQVzz/h, for the isotope's tabulated quadrupole moment Q (Stone, IAEA, INDC(NDS)-0833, 2021)."], "caution": "Some of these results are doubtful; see the notes after them.", "values": {"sites": {"Ba": {"Vzz_1e21_V_per_m2": -6.15, "asymmetry": 0.0, "Vzz_axis": "along c", "isotope": "137Ba", "quadrupole_coupling_size_MHz": 35.1, "highest_NQR_line_MHz": 17.5}, "Y": {"Vzz_1e21_V_per_m2": 0.8, "asymmetry": 0.0}, "Se": {"Vzz_1e21_V_per_m2": -0.94, "asymmetry": 0.0}}}, "structure": {"cell": {"a": 4.249, "c": 21.99}, "sites": [["Ba", "3a", 0, 0, 0], ["Y", "3b", 0, 0, 0.5], ["Se", "6c", 0, 0, 0.2378]], "relaxed_in": "r²SCAN+rVV10", "starting_structure": "a calculated one from the Alexandria database"}, "ground_state": {"method": "r²SCAN+rVV10", "program": "dft", "energy_above_hull_meV_per_atom": 6, "magnetic_order": "none"}, "notes_on_the_results": {"notes": ["At Y and Se, a coarser mesh of k-points may change the gradient by up to a quarter, or by 0.04 × 10²¹ V/m² where it is small."]}, "run_times": {"this_property": ["r²SCAN+rVV10 single point with electric field gradients, 2 runs (4 atoms): 12 s (4,000 k-points) and 18 s (8,788 k-points) on 16 vCPUs (AMD EPYC)."]}}